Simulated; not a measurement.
{"material": "amorphous SiO₂/largely crystalline HfO₂ with an oxide layer of 75% Sc and 25% P", "family": "dipole layers between amorphous silica and largely crystalline hafnia", "design": {"dopant": "P", "codopant": "Sc", "share": 75}, "added_cations_1e14_per_cm2": {"P": 1.81, "Sc": 5.44}, "method": "Learned potentials made this structure. NEP89 quenched the two films, and PET-MAD relaxed them, and then, with every mass set to 25 u, melted the middle of the stack at 5000 K, held it at 3200 K for 4.5 ps, cooled it to 1400 K in 9 ps and then to 100 K, and relaxed it. r²SCAN at 500 eV (PAW, Γ point, dipole correction) then relaxed it for up to 12 steps, towards 0.12 eV/Å. Atoms tagged 0 stayed where the potentials put them, and those tagged 2 moved as one body. The undoped stacks' and crystalline oxides' values were calculated beforehand in the DFT code, with the same PAW files. A threshold shift is the vacuum step of a blank, which is the same stack with a layer of HfO₂, less this stack's. In trials with P alone, no chain of bonds joined the silica to the hafnia in 3 of 16 cells. The shift of such a cell is that of two separate faces with the oxide between them, and not of a bonded gate stack.", "check_against_measurements": "This method missed its check: for six elements, differences between mean shifts were 0.32 V off, where 0.25 was allowed and predicting no change gives 0.44. That supports a large change's direction, and not its size. The other quantities are unchecked. No measured shift was compared for P. Measured with Sc alone, in other stacks: −0.05 V for a whole film of its oxide, with fixed charge taken out (Adachi et al., ECS Transactions 11(4), 157, 2007).", "limits": "There is no silicon channel, gate metal or fixed charge, and the layer was put at the interface by hand. The potentials have no explicit long-range electrostatics. PET-MAD's energies favour large dipoles more than r²SCAN's do, so it probably exaggerates differences between layers. The slab's free faces can set its gap. The melt's height is fixed by an assumed volume for each oxide, which the added thickness mostly repeats.", "note": "This is one small glass. Its step scatters from glass to glass by 0.6 to 1.2 V, depending on the layer, so only the mean of many is a prediction. A state's shares are as the DFT code divides it among the atoms, and another division would give other shares.", "zero_of_the_shifts": "The blank only adds HfO₂ to HfO₂, which should shift nothing, yet its vacuum step lies 0.26 ± 0.05 V from that of the stack with no layer, for an unknown cause. So the zero of these shifts is unsure by about that much, and those from the blank were mostly more negative than the measured ones. This layer's mean shift is negative from the blank and positive from the stack with no layer, so the calculation doesn't show which way it moves a threshold.", "threshold_shift_of_all_cells_V": {"mean": -0.219, "standard_error": 0.077, "cells": 128, "mean_from_the_stack_with_no_layer": 0.046}, "r2SCAN": {"vacuum_step_hafnia_less_silica_eV": -1.482, "slab_gap_eV": 4.024, "highest_filled_state_shares": {"Si": 0.0, "O": 0.94, "Hf": 0.05, "Sc": 0.01, "P": 0.0}, "lowest_empty_state_shares": {"Si": 0.01, "O": 0.23, "Hf": 0.04, "Sc": 0.71, "P": 0.0}, "threshold_shift_V": -0.435, "largest_force_left_eV_per_angstrom": 0.068, "dopants": {"P": {"effective_coordination_number": 3.94, "oxygen_bond_angstrom": 1.535, "share_of_its_oxygens_on_Si": 0.25, "share_of_its_oxygens_on_Hf": 0.5}, "Sc": {"effective_coordination_number": 5.0, "oxygen_bond_angstrom": 2.081, "share_of_its_oxygens_on_Si": 0.33, "share_of_its_oxygens_on_Hf": 0.63}}, "Si_O_Si_bridges": 42, "oxygens_on_one_Si": 12, "O_O_bonds": 0}, "structure_from_the_learned_potentials": {"cell_angstrom": [10.5, 10.5, 29.0], "elements": "Si Si O O Si O Si O O O O O Si O O O Si O O O O Si O O Si O O O O O Si O O O O O O Si O O Si O O O Si O O O O O O Si O Si O O O Si O Si Si O Si Si Si Si Si O Si O Si O O O O Hf O Hf O O Hf O O Hf Hf Hf O Hf Hf O Hf O O O O O O O O Hf Hf O O O Hf Hf O Hf O O O O O Hf O O Hf Hf O O O Hf O O O O O Hf O O O Hf Hf O O O O Hf Hf Hf O O O O O Sc O P Sc O O O O O O Sc O O O P Sc O Sc Sc O O", "tags": "1110110010101001010011110011100110001110111001110010000001111010000001102221222211111211211112222121222122122211211222111121112111222122112121211111111111111111111111", "positions_angstrom": [[0.892, 0.72, 14.094], [7.987, 5.958, 12.785], [9.688, 7.553, 9.964], [8.092, 8.083, 7.721], [0.174, 2.693, 9.063], [4.219, 6.751, 12.281], [3.524, 4.917, 7.747], [3.116, 3.634, 6.802], [1.305, 10.025, 10.074], [4.098, 6.416, 5.255], [0.412, 5.338, 15.18], [0.769, 2.7, 5.826], [2.493, 8.658, 13.894], [2.774, 8.664, 6.225], [2.64, 6.227, 7.388], [9.195, 9.756, 11.15], [5.498, 5.743, 5.887], [0.66, 3.958, 10.002], [1.29, 6.825, 5.299], [4.812, 10.078, 5.819], [3.246, 8.333, 10.286], [2.17, 4.396, 10.393], [1.504, 9.749, 14.493], [3.584, 0.591, 10.671], [6.309, 0.128, 6.013], [5.06, 5.32, 7.394], [5.923, 8.299, 14.185], [2.116, 5.838, 11.118], [3.253, 4.61, 9.244], [6.863, 2.955, 7.456], [2.055, 2.389, 6.782], [5.028, 2.107, 9.116], [1.895, 8.038, 12.509], [10.346, 6.828, 7.64], [1.585, 2.335, 8.34], [8.13, 5.674, 8.734], [5.412, 2.504, 14.98], [8.671, 8.172, 11.08], [5.371, 2.477, 11.69], [6.619, 6.899, 5.831], [0.096, 0.194, 10.956], [7.49, 1.587, 9.789], [7.259, 7.556, 10.426], [3.594, 10.123, 8.254], [2.75, 7.057, 5.994], [8.106, 5.222, 11.341], [5.775, 5.276, 10.265], [0.486, 0.638, 12.472], [6.418, 1.572, 5.254], [9.166, 7.465, 5.399], [8.613, 7.478, 12.57], [3.431, 10.082, 6.648], [10.021, 4.987, 5.889], [7.791, 7.989, 6.114], [2.642, 0.963, 6.284], [6.151, 4.342, 5.28], [6.517, 0.387, 7.598], [2.888, 7.249, 11.484], [2.054, 1.881, 14.262], [2.933, 9.872, 9.779], [4.247, 2.078, 10.551], [9.66, 3.036, 7.809], [7.229, 5.892, 10.11], [9.029, 7.041, 8.56], [10.364, 6.546, 6.029], [6.956, 3.012, 5.823], [6.589, 1.735, 8.484], [8.534, 3.008, 5.427], [9.867, 3.431, 6.234], [3.977, 4.634, 13.834], [5.453, 9.589, 13.316], [7.341, 9.453, 5.561], [6.051, 7.391, 23.74], [8.443, 9.14, 21.733], [3.243, 0.39, 23.688], [4.399, 7.404, 18.369], [5.722, 2.14, 21.929], [9.86, 0.386, 22.218], [6.05, 0.391, 23.74], [3.194, 9.141, 21.731], [0.974, 9.309, 19.274], [2.019, 0.717, 18.802], [2.909, 8.764, 18.68], [3.899, 4.006, 18.43], [1.15, 5.476, 19.712], [7.194, 9.14, 23.317], [0.441, 7.392, 19.96], [6.186, 2.079, 19.731], [4.609, 7.39, 22.213], [5.0, 7.372, 16.398], [0.741, 2.065, 19.561], [8.941, 5.111, 13.785], [4.987, 0.365, 20.158], [5.722, 5.64, 21.928], [3.193, 2.141, 21.731], [0.801, 0.387, 23.744], [3.193, 5.643, 21.731], [5.349, 5.486, 18.224], [8.491, 3.891, 23.692], [6.742, 5.491, 19.671], [1.946, 5.637, 23.318], [6.05, 3.891, 23.742], [0.471, 9.139, 21.93], [10.437, 0.339, 20.224], [7.196, 5.639, 23.318], [1.946, 2.138, 23.318], [7.459, 3.619, 19.291], [7.195, 2.139, 23.319], [0.801, 3.888, 23.746], [3.242, 3.89, 23.686], [8.123, 8.224, 19.243], [5.46, 7.327, 20.108], [8.443, 2.141, 21.734], [6.773, 9.364, 19.931], [2.784, 6.038, 18.4], [3.243, 7.39, 23.689], [9.858, 7.388, 22.218], [4.61, 3.891, 22.214], [5.612, 9.123, 18.257], [10.232, 3.972, 20.103], [7.904, 9.241, 16.563], [1.649, 6.15, 16.526], [0.471, 5.638, 21.932], [3.067, 4.114, 16.499], [7.414, 1.485, 16.084], [0.556, 7.573, 17.048], [0.47, 2.138, 21.933], [5.892, 9.203, 16.186], [5.066, 3.935, 20.182], [2.242, 3.636, 19.484], [0.802, 7.388, 23.743], [1.947, 9.137, 23.317], [9.859, 3.888, 22.219], [9.976, 2.14, 18.041], [8.492, 7.39, 23.693], [8.492, 0.389, 23.691], [10.122, 9.638, 17.893], [9.03, 7.825, 17.5], [4.61, 0.392, 22.215], [3.499, 3.076, 14.886], [5.721, 9.141, 21.927], [7.459, 0.614, 19.328], [8.443, 5.642, 21.733], [0.432, 5.125, 17.901], [10.168, 0.904, 15.113], [9.142, 4.067, 18.13], [3.84, 9.502, 13.397], [9.362, 5.312, 15.27], [5.077, 4.739, 12.022], [6.155, 10.054, 11.977], [4.353, 10.397, 16.443], [10.186, 1.521, 10.077], [2.799, 7.379, 14.899], [4.805, 2.209, 18.23], [6.064, 0.167, 14.491], [3.91, 0.152, 18.316], [3.08, 3.196, 11.119], [8.787, 6.643, 15.751], [7.453, 1.996, 13.549], [6.661, 1.629, 14.79], [9.209, 0.616, 16.79], [6.444, 5.723, 13.281], [4.759, 6.603, 14.359], [7.05, 1.283, 11.651], [8.877, 4.146, 16.1], [8.231, 5.921, 18.416]]}, "structure_after_r2SCAN": {"cell_angstrom": [10.5, 10.5, 29.0], "elements": "Si Si O O Si O Si O O O O O Si O O O Si O O O O Si O O Si O O O O O Si O O O O O O Si O O Si O O O Si O O O O O O Si O Si O O O Si O Si Si O Si Si Si Si Si O Si O Si O O O O Hf O Hf O O Hf O O Hf Hf Hf O Hf Hf O Hf O O O O O O O O Hf Hf O O O Hf Hf O Hf O O O O O Hf O O Hf Hf O O O Hf O O O O O Hf O O O Hf Hf O O O O Hf Hf Hf O O O O O Sc O P Sc O O O O O O Sc O O O P Sc O Sc Sc O O", "tags": "1110110010101001010011110011100110001110111001110010000001111010000001102221222211111211211112222121222122122211211222111121112111222122112121211111111111111111111111", "positions_angstrom": [[1.144, 0.668, 14.034], [8.231, 5.852, 12.726], [9.73, 7.563, 9.933], [8.092, 8.083, 7.721], [0.185, 2.689, 9.072], [4.426, 6.686, 12.202], [3.524, 4.917, 7.747], [3.116, 3.634, 6.802], [1.37, 9.961, 10.045], [4.098, 6.416, 5.255], [0.87, 5.263, 14.918], [0.769, 2.7, 5.826], [2.784, 8.645, 13.839], [2.774, 8.664, 6.225], [2.64, 6.227, 7.388], [9.281, 9.737, 11.175], [5.498, 5.743, 5.887], [0.711, 3.926, 10.04], [1.29, 6.825, 5.299], [4.812, 10.078, 5.819], [3.353, 8.273, 10.244], [2.236, 4.343, 10.419], [1.794, 9.72, 14.461], [3.648, 0.518, 10.692], [6.309, 0.128, 6.013], [5.06, 5.32, 7.394], [6.248, 8.263, 13.942], [2.235, 5.783, 11.158], [3.277, 4.579, 9.239], [6.863, 2.955, 7.456], [2.055, 2.389, 6.782], [5.061, 2.071, 9.138], [2.125, 8.002, 12.502], [10.346, 6.828, 7.64], [1.585, 2.335, 8.34], [8.13, 5.674, 8.734], [5.724, 2.425, 14.848], [8.753, 8.151, 11.09], [5.471, 2.389, 11.696], [6.619, 6.899, 5.831], [0.197, 0.157, 10.946], [7.574, 1.64, 9.726], [7.322, 7.525, 10.483], [3.594, 10.123, 8.254], [2.75, 7.057, 5.994], [8.222, 5.157, 11.263], [5.841, 5.225, 10.241], [0.682, 0.569, 12.437], [6.418, 1.572, 5.254], [9.166, 7.465, 5.399], [8.798, 7.395, 12.544], [3.431, 10.082, 6.648], [10.021, 4.987, 5.889], [7.791, 7.989, 6.114], [2.642, 0.963, 6.284], [6.151, 4.342, 5.28], [6.517, 0.387, 7.598], [3.063, 7.179, 11.456], [2.321, 1.816, 14.163], [2.996, 9.814, 9.776], [4.31, 2.001, 10.581], [9.66, 3.036, 7.809], [7.277, 5.875, 10.115], [9.029, 7.041, 8.56], [10.364, 6.546, 6.029], [6.956, 3.012, 5.823], [6.589, 1.735, 8.484], [8.534, 3.008, 5.427], [9.867, 3.431, 6.234], [4.203, 4.585, 13.769], [5.712, 9.558, 13.129], [7.341, 9.453, 5.561], [6.749, 7.35, 23.508], [9.141, 9.099, 21.5], [3.941, 0.349, 23.455], [4.918, 7.358, 18.153], [6.42, 2.1, 21.697], [10.558, 0.346, 21.986], [6.748, 0.35, 23.508], [3.892, 9.1, 21.498], [1.514, 9.262, 19.035], [2.575, 0.676, 18.549], [3.448, 8.72, 18.476], [4.46, 3.964, 18.229], [1.719, 5.428, 19.473], [7.892, 9.099, 23.085], [0.988, 7.346, 19.746], [6.781, 2.04, 19.458], [5.307, 7.349, 21.981], [5.464, 7.333, 16.183], [1.322, 2.023, 19.337], [9.304, 4.993, 13.592], [5.639, 0.325, 19.927], [6.42, 5.599, 21.696], [3.891, 2.1, 21.499], [1.499, 0.346, 23.511], [3.891, 5.602, 21.499], [5.902, 5.449, 17.991], [9.189, 3.85, 23.46], [7.311, 5.469, 19.419], [2.644, 5.596, 23.086], [6.748, 3.85, 23.51], [1.169, 9.098, 21.698], [11.021, 0.3, 19.985], [7.894, 5.598, 23.086], [2.644, 2.097, 23.086], [8.05, 3.585, 19.094], [7.893, 2.098, 23.086], [1.499, 3.847, 23.514], [3.94, 3.849, 23.454], [8.634, 8.091, 19.033], [6.015, 7.286, 19.875], [9.141, 2.1, 21.502], [7.346, 9.32, 19.659], [3.325, 5.988, 18.165], [3.941, 7.35, 23.457], [10.556, 7.347, 21.986], [5.308, 3.85, 21.982], [6.138, 9.069, 18.022], [10.826, 3.922, 19.878], [8.383, 9.13, 16.358], [2.131, 6.043, 16.281], [1.169, 5.597, 21.699], [3.477, 3.985, 16.378], [7.724, 1.37, 15.939], [1.051, 7.462, 16.831], [1.168, 2.098, 21.701], [6.384, 9.158, 15.945], [5.679, 3.89, 19.942], [2.831, 3.604, 19.312], [1.5, 7.347, 23.511], [2.645, 9.096, 23.085], [10.557, 3.847, 21.987], [10.515, 2.076, 17.862], [9.19, 7.35, 23.46], [9.19, 0.348, 23.458], [10.605, 9.542, 17.706], [9.547, 7.719, 17.264], [5.308, 0.351, 21.983], [3.807, 2.968, 14.75], [6.419, 9.1, 21.695], [8.032, 0.555, 18.916], [9.141, 5.601, 21.501], [0.978, 5.03, 17.681], [10.436, 0.875, 15.053], [9.71, 3.987, 17.92], [4.112, 9.488, 13.311], [9.825, 5.214, 15.046], [5.265, 4.619, 11.994], [6.32, 10.031, 11.748], [4.844, 10.338, 16.238], [10.246, 1.489, 10.09], [3.17, 7.365, 14.813], [5.362, 2.168, 18.014], [6.453, 0.119, 14.249], [4.462, 0.105, 18.115], [3.164, 3.134, 11.112], [9.268, 6.554, 15.52], [7.763, 2.04, 13.422], [6.993, 1.583, 14.646], [9.547, 0.536, 16.763], [6.704, 5.595, 13.267], [5.097, 6.581, 14.225], [7.25, 1.26, 11.572], [9.387, 4.049, 15.9], [8.789, 5.84, 18.144]]}, "run_times": ["melt and quench of 2 cells with the learned potential PET-MAD, 64 runs (166 atoms): 2,189 to 5,757 s each on 4 vCPUs (AMD EPYC, Intel Xeon).", "r²SCAN relaxation, 128 runs (166 atoms): 149 to 872 s each on 16 vCPUs (AMD EPYC, Intel Xeon).", "HSE06 single point, 4 runs (166 atoms): 520 to 951 s each on 16 vCPUs (AMD EPYC, Intel Xeon)."]}